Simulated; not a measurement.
{"formula": "Ba3RhBi", "space_group": "Pm-3m", "property": "plasma frequency and Fermi velocity", "method": {"name": "r²SCAN+rVV10", "program": "The DFT code and BoltzTraP2 26.3.1", "known_error": "In our tests on 28 metals, its plasma frequencies missed the measured ones by 13% in the median and were mostly too high, most of all in the magnets Fe and FeSn, at 1.7 and 2.6 times the measured."}, "notes": ["BoltzTraP2 interpolated the bands from 55 irreducible k-points. The sums over the Fermi surface are at 300 K, without spin–orbit coupling. The plasma frequency is Drude's, unscreened. All electrons are taken to have one mean free path λ, which isn't calculated. Correlations that make electrons heavier are left out."], "values": {"plasma_frequency_eV": 1.98, "rms_fermi_velocity_1e5_m_per_s": 5.47, "resistivity_times_mean_free_path_1e-16_ohm_m2": 70.1}, "structure": {"cell": {"a": 5.772}, "sites": [["Ba", "3c", 0, 0.5, 0.5], ["Rh", "1b", 0.5, 0.5, 0.5], ["Bi", "1a", 0, 0, 0]], "relaxed_in": "r²SCAN+rVV10", "starting_structure": "a calculated one from the Alexandria database"}, "ground_state": {"method": "r²SCAN+rVV10", "program": "dft", "energy_above_hull_meV_per_atom": 63, "magnetic_order": "none"}, "notes_on_the_results": {"notes": ["On their own k-mesh, these sums have 0.19 states per eV and atom at the Fermi level."]}, "run_times": {"this_property": ["r²SCAN+rVV10 single point with band energies, 2 runs (5 atoms, 256 k-points): 11 s (bands at 28 k-points) and 14 s (bands at 55 k-points) on 4 vCPUs (Intel Xeon).", "r²SCAN+rVV10 single point with band energies (5 atoms, 256 k-points, bands at 320 k-points): 7 s on 16 vCPUs (Intel Xeon).", "BoltzTraP2, band interpolation and Boltzmann transport, 2 runs (5 atoms, 3 bands): 3 s (28 irreducible k-points) and 3 s (55 irreducible k-points) on 4 vCPUs (Intel Xeon).", "Together these used 3.9 vCPU-minutes."]}}